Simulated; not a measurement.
{"formula": "K2ZrSi3O9", "space_group": "P6_3/m", "property": "point defect", "of": {"defect": "Nb on Zr's site"}, "method": {"name": "HSE06 supercell at one k-point, with the atoms held where r²SCAN left them after a search in PBEsol, and corrected for its size", "program": "VASP 6.6.1, with our DFT code for the band gap and the permittivities, and pydefect 0.10.1 for the correction"}, "notes": ["Charges from +1 to −3 were calculated, in a supercell of 90 atoms whose images lie 10.2 Å apart. There, at one mean-value k-point, away from Γ, VASP relaxed 19 defect structures with PBEsol, and then, with r²SCAN, the best at each charge that the defect held. A relaxation stops, often at its first step in the second functional, once it is predicted to gain under 4 meV more in the first or 8 meV in the second, and that gain is counted. One that runs out of steps may have up to 50 meV left. The size correction (after Kumagai and Oba) uses a static permittivity of 8.8 to 9.4 by axis.", "VASP then ran HSE06 on five of the defect's structures and on the perfect cell, with the atoms held. Those are the states that were stable in r²SCAN or might become so, with any other spin that lay lowest in PBEsol but that neither of the two could hold, and the hybrid hasn't tested any other charge. The valence-band top is the perfect cell's highest level, moved by r²SCAN's step from its k-point to the true top, and the gap of 6.7 eV is HSE06's by our DFT code.", "Where Nb has a partly filled d or f shell, its levels are less sure, since its structures and spins come from semilocal functionals, and a hybrid too can misplace such a shell.", "Each charge's spin was chosen at a k-point that splits degenerate levels, and in PBEsol unless another came close there, so a higher one may be the true one. Only the nearest neighbours are listed, so longer bonds may be left out.", "The remaining notes are on the crystal's structure and ground state.", "The gap in r²SCAN is typically 20 to 30% too narrow, by our tests."], "caution": "Some of these results are doubtful; see the notes after them.", "values": {"host_band_gap_eV": 6.68, "stable_charges": [1, 0, -1], "transition_levels": [{"charges": "+1/0", "above_valence_band_eV": 4.11, "below_conduction_band_eV": 2.57}, {"charges": "0/-1", "above_valence_band_eV": 5.52, "below_conduction_band_eV": 1.16}]}, "structure": {"cell": {"a": 6.927, "c": 10.242}, "sites": [["K", "4f", "1/3", "2/3", 0.0547], ["Zr", "2b", 0, 0, 0], ["Si", "6h", 0.3859, 0.1241, 0.25], ["O", "6h", 0.4841, 0.3949, 0.25], ["O", "12i", 0.0161, 0.7611, 0.6167]], "relaxed_in": "r²SCAN", "starting_structure": "a measured one from the Crystallography Open Database"}, "ground_state": {"method": "r²SCAN", "program": "our DFT code", "energy_above_hull_meV_per_atom": 0, "magnetic_order": "none"}, "notes_on_the_results": {"notes": ["As the Fermi level rises through the gap, the defect's charge goes from +1 to 0, then −1. (+1/0) lies 4.11 eV above the valence-band top and 2.57 eV below the conduction-band bottom. (0/−1) lies 5.52 eV above the valence-band top and 1.16 eV below the conduction-band bottom.", "Counting from the valence-band top, the study from r²SCAN's energies, in the same gap, has (+1/0) at 4.31 eV; (0/−1) at 5.59 eV.", "At a charge of +1, it has 6 O at 2.00 Å, where Zr had 6 O at 2.09 Å. At a charge of 0, with one unpaired electron and 92% of the atoms' spin on one Nb, it has 6 O at 2.03 to 2.09 Å, where Zr had 6 O at 2.09 Å. At a charge of −1, with two unpaired electrons and 96% of the atoms' spin on one Nb, it has 6 O at 2.15 to 2.21 Å, where Zr had 6 O at 2.09 Å.", "In HSE06 some of the charge is in a band at a charge of −3, so that state is left out.", "HSE06 often makes so wide a gap too narrow, by a few tenths of an eV or, in the widest, by over 2 eV, so levels may lie further from one edge or both than is given, and one just inside the true gap may be missed."], "on_the_method": {"known_error": "Twenty donors' levels were 0.13 eV from measured ones on average, but the eight deeper than 0.1 eV were 0.3 off and the worst 1.2."}}, "run_times": {"this_property": ["Our DFT code, r²SCAN single point (30 atoms, 48 k-points): 14 s on 4 vCPUs (Intel Xeon 6975P-C).", "Our DFT code, HSE06 single point with band energies (30 atoms, 18 k-points, bands at 1 k-point): 97 s on 16 vCPUs (Intel Xeon).", "Our DFT code, r²SCAN single point with band energies (30 atoms, 75 k-points, bands at 4 k-points): 9 s on 16 vCPUs (Intel Xeon).", "Our DFT code, r²SCAN DFPT Γ-point phonons, permittivity and Born charges with their ground state (30 atoms, 48 k-points, further k-points of its own for the field's response): 2.6 min on 16 vCPUs (Intel Xeon).", "pydefect, finite-size charge corrections, 25 runs: 2 to 4 s each on 4 vCPUs, summing to 57 s.", "Its runs, timed or not, include those on the perfect crystal, and the semilocal search for the defect's structures."]}}